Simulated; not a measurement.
{"formula": "Ce6Si4S17", "space_group": "P-1", "property": "relaxed structure and ground state", "method": {"name": "r²SCAN+D4", "program": "dft", "in_general": "The crystal is relaxed with density functional theory in a plane-wave PAW code, using r²SCAN+D4, with spin. That is r²SCAN, a meta-GGA functional, with the D4 correction for dispersion forces. DFT starts from a learned potential's guess (PET-MAD or PET-OMat) where that lies near the starting structure, and from the starting structure too where the guess goes far. A few collinear magnetic orders are tried wherever a moment survives, and the relaxation keeps the starting symmetry unless such an order lowers it. All this is at 0 K, for perfectly ordered crystals, without zero-point energy, spin–orbit coupling or a Hubbard U. D4 adds an attraction between pairs of atoms, whose strength goes by their elements, their numbers of neighbours and their estimated charges, and a term for triples. For many elements the pairs' strength can change abruptly with the number of neighbours, which put steps of up to 40 meV per atom in the energies of their measured crystals as we scaled the cells. Such steps turned up with Be, Na, Mg, K, Ca, Cr, Mn, Fe, Co, Ni, Rb, Sr, Tc, Ru, Pd, In, Sn, Cs, Ba, Eu, Re, Os, Tl and Pb, though seldom with some of them. Smaller ones, of up to about 7 meV per atom, also turned up with some of the other elements, most often Mo and W."}, "notes": ["r²SCAN leaves the 4f electron of trivalent Ce at the Fermi level, which can make an insulator a metal. A partly filled 4f shell has several states in r²SCAN, and a calculation can end in one that is up to 0.1 eV per atom above the lowest."], "structure": {"cell": {"a": 8.96, "b": 9.995, "c": 14.311, "alpha": 82.17, "beta": 86.99, "gamma": 89.4}, "sites": [["Ce", "2i", 0.0206, 0.2682, 0.46], ["Ce", "2i", 0.083, 0.5792, 0.1667], ["Ce", "2i", 0.1055, 0.8836, 0.8172], ["Ce", "2i", 0.3302, 0.9135, 0.3419], ["Ce", "2i", 0.3698, 0.5677, 0.6753], ["Ce", "2i", 0.4467, 0.2381, 0.0005], ["Si", "2i", 0.2309, 0.9379, 0.0985], ["Si", "2i", 0.2496, -0.0001, 0.5843], ["Si", "2i", 0.2514, 0.5594, 0.923], ["Si", "2i", 0.2737, 0.5583, 0.3936], ["S", "2i", 0.0093, 0.8722, 0.1135], ["S", "2i", 0.0146, 0.9954, 0.6225], ["S", "2i", 0.041, 0.6471, 0.9512], ["S", "2i", 0.0703, 0.6456, 0.721], ["S", "2i", 0.105, 0.7003, 0.3451], ["S", "2i", 0.1858, 0.4813, 0.5316], ["S", "2i", 0.2475, 0.1141, 0.1669], ["S", "2i", 0.2572, 0.3852, 0.8509], ["S", "2i", 0.2956, 0.8085, 0.5408], ["S", "2i", 0.2981, 0.4107, 0.3027], ["S", "2i", 0.3101, 0.1338, 0.463], ["S", "2i", 0.3212, 0.9812, 0.9569], ["S", "2i", 0.3398, 0.5008, 0.0566], ["S", "2i", 0.3556, 0.0288, 0.7071], ["S", "2i", 0.3674, 0.7833, 0.1665], ["S", "2i", 0.3843, 0.7112, 0.8394], ["S", "2i", 0.4811, 0.654, 0.3955]], "relaxed_in": "r²SCAN+D4", "starting_structure": "a measured one from the Crystallography Open Database", "before_relaxation": {"space_group": "P-1", "cell": {"a": 8.958, "b": 10.002, "c": 14.265, "alpha": 82.19, "beta": 86.89, "gamma": 89.51}, "sites": [["Ce", "2i", 0.0225, 0.2687, 0.4591], ["Ce", "2i", 0.0816, 0.5789, 0.1666], ["Ce", "2i", 0.1061, 0.8846, 0.8183], ["Ce", "2i", 0.3303, 0.9135, 0.3421], ["Ce", "2i", 0.372, 0.569, 0.6733], ["Ce", "2i", 0.4467, 0.2395, 0.0006], ["Si", "2i", 0.2311, 0.9382, 0.0987], ["Si", "2i", 0.25, 0, 0.5846], ["Si", "2i", 0.2513, 0.559, 0.9227], ["Si", "2i", 0.2735, 0.5567, 0.3949], ["S", "2i", 0.0097, 0.8719, 0.1133], ["S", "2i", 0.0137, 0.9964, 0.6229], ["S", "2i", 0.0422, 0.6473, 0.9524], ["S", "2i", 0.0718, 0.6453, 0.721], ["S", "2i", 0.1059, 0.7, 0.346], ["S", "2i", 0.1841, 0.4821, 0.5327], ["S", "2i", 0.2477, 0.1134, 0.1681], ["S", "2i", 0.2585, 0.3851, 0.8502], ["S", "2i", 0.2946, 0.8095, 0.5402], ["S", "2i", 0.2972, 0.4107, 0.3047], ["S", "2i", 0.3117, 0.1351, 0.4627], ["S", "2i", 0.3215, 0.9808, 0.9572], ["S", "2i", 0.3407, 0.5015, 0.0567], ["S", "2i", 0.3555, 0.0297, 0.7074], ["S", "2i", 0.3674, 0.7844, 0.1666], ["S", "2i", 0.3855, 0.7114, 0.8395], ["S", "2i", 0.4818, 0.652, 0.3981]]}}, "values": {"volume_Å3_per_atom": 23.48, "density_g_per_cm3": 3.92, "formation_energy_eV_per_atom": -1.74, "band_gap_eV": 0.57, "least_direct_gap_eV": 0.57, "magnetic_order": "ferrimagnetic", "net_spin_moment_μB_per_formula_unit": 2.0, "largest_atomic_spin_moment_μB": 1.0}, "measured": ["Measured at an unlisted temperature: a = 8.958 Å, b = 10.002 Å, c = 14.265 Å, α = 82.19°, β = 86.89° and γ = 89.51° (Gauthier et al., Chemistry of Materials 15, 828, 2003; COD 4002576). The relaxed volume is 0.3% larger. In the measured cell, the relaxed fractional coordinates put every atom within 0.04 Å of its measured place."], "notes_on_the_results": {"notes": ["Relaxed Ce₆Si₄S₁₇: space group P-1, 54 atoms in the primitive cell, 23.48 Å³ per atom, 3.92 g/cm³", "Neighbours: Ce1 and Ce2 have 9 S at 2.78 to 3.45 Å. Ce3, Ce4 and Ce6 have 8 S at 2.87 to 3.25 Å. Ce5 has 7 S at 2.85 to 3.03 Å. Si1, Si2, Si3 and Si4 have 4 S at 2.09 to 2.15 Å [SiS₄ tetrahedron, angles 102 to 118°]. S1, S11, S14 and S17 have 1 Si at 2.09 to 2.10 Å and 2 Ce at 2.85 to 3.00 Å. S2 has 1 Si at 2.15 Å and 4 Ce at 3.01 to 3.33 Å. S3, S5, S6, S7, S8, S9, S12, S13, S15 and S16 have 1 Si at 2.11 to 2.14 Å and 3 Ce at 2.87 to 3.28 Å. S4 has 4 Ce at 2.78 to 2.93 Å. S10 has 1 Si at 2.10 Å and 3 Ce (1 at 3.02, 1 at 3.13 and 1 at 3.45 Å). The shortest Ce–Si distance is 3.56 Å.", "Formation energy: −1.740 eV per atom, from fcc Ce (space group Fm-3m), Si (space group Fd-3m) and orthorhombic S₈ (space group Fddd).", "Magnetism: undecided, since the lowest states are too close to rank with confidence. One has opposed spins and no net moment, and the results here are for another, which is ferrimagnetic, with a net moment of 2.00 μB per formula unit (μ₀M = 0.037 T). Spins are opposed in all of the Ce1–Ce5 pairs at 4.29 Å and in all of the Ce1–Ce4 pairs at 4.36 Å. The pairs that S bridges at over 140° are Ce–S–Ce at 5.51 to 6.04 Å (141 to 149°), all parallel; Ce–S–Ce at 5.59 Å (145 to 147°) and 5.71 Å (154°), all opposed; and Ce–S–Ce at 5.65 Å (145 to 150°), half opposed. The moments within atomic spheres, whose radii are about 0.4 of each atom's shortest bond and so grow with it, are Ce1 0.98, Ce2 0.99, Ce3 0.99, Ce4 −1.00, Ce5 −1.00, Ce6 1.00 μB.", "This is the lowest state found from 50 collinear starts. On the structure relaxed from parallel spins, rougher runs with fewer k-points give the states these energies in meV per Ce, by the share of pairs that are opposed: none of Ce1–Ce5 at 4.29 Å, none of Ce1–Ce4 at 4.36 Å, none of Ce3–Ce5 at 4.56 Å, none of Ce6–Ce6 at 4.85 Å, all of Ce2–Ce6 at 4.97 Å, all of Ce4–Ce6 at 5.59 Å, none of Ce5–Ce6 at 5.60 Å and all of Ce2–Ce5 at 5.60 Å, −0.6; none of Ce1–Ce5 at 4.29 Å, none of Ce1–Ce4 at 4.36 Å, none of Ce3–Ce5 at 4.56 Å, all of Ce6–Ce6 at 4.85 Å, none of Ce2–Ce6 at 4.97 Å, none of Ce4–Ce6 at 5.59 Å, all of Ce5–Ce6 at 5.60 Å and none of Ce2–Ce5 at 5.60 Å, −0.6; all of Ce1–Ce5 at 4.29 Å, none of Ce1–Ce4 at 4.36 Å, all of Ce3–Ce5 at 4.56 Å, none of Ce6–Ce6 at 4.85 Å, none of Ce2–Ce6 at 4.97 Å, none of Ce4–Ce6 at 5.59 Å, all of Ce5–Ce6 at 5.60 Å and all of Ce2–Ce5 at 5.60 Å, −0.5; none of Ce1–Ce5 at 4.29 Å, none of Ce1–Ce4 at 4.36 Å, all of Ce3–Ce5 at 4.56 Å, none of Ce6–Ce6 at 4.85 Å, all of Ce2–Ce6 at 4.97 Å, none of Ce4–Ce6 at 5.59 Å, none of Ce5–Ce6 at 5.60 Å and all of Ce2–Ce5 at 5.60 Å, 0. The order that ends lowest has all of Ce1–Ce5 at 4.29 Å, all of Ce1–Ce4 at 4.36 Å, all of Ce3–Ce5 at 4.56 Å, none of Ce6–Ce6 at 4.85 Å, none of Ce2–Ce6 at 4.97 Å, all of Ce4–Ce6 at 5.59 Å, all of Ce5–Ce6 at 5.60 Å and all of Ce2–Ce5 at 5.60 Å opposed. With each relaxed and with the full k-points, the lowest of them no longer lies lower. Some spins of a parallel start turned over by themselves, so there is no relaxed parallel state to compare with. One of the rougher runs did end with its spins parallel, at 0.0 on the list's scale. The list leaves out further states, from −0.5 up.", "Band gap (r²SCAN+D4): 0.57 eV, direct, at Γ. Both edges belong to the majority spin."]}, "run_times": {"this_calculation": ["The learned potential PET-MAD, first guess at the structure, which DFT may not use (54 atoms): 14 s on 4 vCPUs (Intel Xeon).", "r²SCAN+D4 single point, 46 runs: from 15 min (54 atoms, 12 k-points, spin-polarised, light settings) to 2.9 h (108 atoms, 6 k-points, spin-polarised, light settings) on 16 vCPUs, summing to 40 h.", "r²SCAN+D4 single point, 14 runs (spin-polarised): from 44 min (108 atoms, 6 k-points, light settings) to 8.3 h (54 atoms, 50 k-points) on 32 vCPUs, summing to 32 h.", "r²SCAN+D4 relaxation, with its SCF unconverged (54 atoms, 18 k-points, spin-polarised): 16 min on 16 vCPUs (Intel Xeon).", "r²SCAN+D4 relaxation (54 atoms, 18 k-points, spin-polarised, 8 steps): 53 min on 32 vCPUs (AMD EPYC).", "r²SCAN+D4 single point, with its SCF unconverged, 15 runs: from 5.7 min (108 atoms, 6 k-points, spin-polarised, light settings) to 32 min (108 atoms, 9 k-points, spin-polarised, light settings) on 16 vCPUs, summing to 5.0 h.", "r²SCAN+D4 single point, with its SCF unconverged, 2 runs (108 atoms, 25 k-points, spin-polarised): 38 to 60 min each on 32 vCPUs (AMD EPYC).", "r²SCAN+D4 single point, out of memory (108 atoms, 25 k-points, spin-polarised): 2 s on 32 vCPUs (AMD EPYC).", "r²SCAN+D4 single point with band energies, with its SCF unconverged, 6 runs (54 atoms, 50 k-points, spin-polarised): from 23 min (bands at 7 k-points) to 50 min (bands at 82 k-points) on 16 vCPUs, summing to 3.5 h.", "r²SCAN+D4 single point with band energies, 3 runs (54 atoms, 50 k-points, spin-polarised): from 57 min (bands at 7 k-points) to 87 min (bands at 82 k-points) on 32 vCPUs (AMD EPYC), summing to 3.4 h.", "Together these used 1998 vCPU-hours."]}}